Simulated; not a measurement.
{"formula": "Rb2BaOs2O7", "space_group": "I4/mmm", "property": "Mössbauer parameters", "of": {"nucleus": "189Os"}, "method": {"name": "r²SCAN", "program": "dft", "known_error": "These runs use the DFT code's usual PAW data, as the ground state did."}, "notes": ["The parameters are for atoms at rest. Velocities are for the γ ray of 36.2 keV. The coupling is eQVzz, for the ground level's tabulated quadrupole moment Q of +860 mb (Stone, IAEA, INDC(NDS)-0833, 2021).", "The hyperfine field rests on the calculated magnetic order, leaves out its orbital and dipolar parts, which can be as large, and isn't given as a value. It has hardly been tested at this nucleus, and may be several times off.", "The isomer shift is against a source of ¹⁸⁹Ir, from the density at the nucleus by a straight line that is fitted to the measured shifts of 5 sites. So few sites, none of them in an alloy, make the known error itself unsure, and three of them are complex ions, which we calculated in salts of our own choice. We haven't compared this nucleus's calculated couplings with measured ones.", "Spin–orbit coupling is left out, which can move the gradients at and beside Os. In our tests it moved some heavy elements' by next to nothing, and Bi's in Bi₂Se₃ by over half.", "The gradients are those of the magnetic state, whose order, uneven filling of the orbitals or slight distortion can give a site a gradient or an asymmetry that the structure's symmetry forbids.", "The gradient at Os depends on how its open d shell is filled, which spin–orbit coupling, left out here, can change. In our tests on four salts of Fe with nearly degenerate d orbitals, the splittings were mostly 1.6 to 3 times too large.", "The remaining notes are on the crystal's structure and ground state.", "With spin–orbit coupling a gap in r²SCAN is usually too narrow, so it needn't be nearer the real one than the gap without.", "The magnetic orders were compared without spin–orbit coupling, which is strong on Os, and can change which is lowest.", "r²SCAN can choose the wrong magnetic order, or give one to a crystal that really has none."], "caution": "The crystal's structure or ground state is in some doubt; see the notes after the results.", "structure": {"cell": {"a": 3.948, "c": 22.432}, "sites": [["Rb", "4e", 0, 0, 0.1919], ["Ba", "2a", 0, 0, 0], ["Os", "4e", 0, 0, 0.4063], ["O", "2b", 0, 0, 0.5], ["O", "4e", 0, 0, 0.3235], ["O", "8g", 0, 0.5, 0.0892]], "relaxed_in": "r²SCAN", "starting_structure": "a calculated one from the Open Quantum Materials Database"}, "values": {"sites": {"Os": {"isomer_shift_mm_per_s": 0.36, "quadrupole_coupling_mm_per_s": -12.67, "Vzz_1e21_V_per_m2": -17.8, "asymmetry": 0, "Vzz_axis": "along c (towards a neighbouring O)", "contact_hyperfine_field_T": null}}}, "ground_state": {"method": "r²SCAN", "program": "dft", "energy_above_hull_meV_per_atom": 25, "magnetic_order": "antiferromagnetic"}, "notes_on_the_results": {"notes": ["At Os the calculation gives a contact hyperfine field of size 86.8 T.", "By Löwdin's projections in the DFT code, Os's d orbitals hold 5.81 electrons, and dxy + dx²−y² − (dxz + dyz)/2 − dz² is −0.11, with z along the axis of Vzz. These counts move charge from anions to cations, so they compare only between sites with like neighbours, and to about 0.03 electron. A positive imbalance makes Vzz more positive, but uneven p orbitals, which aren't counted, often outweigh it.", "The remaining notes are on the crystal's structure and ground state.", "Without a U, the gap in r²SCAN of a compound with moments on an open d shell can be several times too narrow."]}, "run_times": {"this_property": ["r²SCAN single point with electric field gradients (24 atoms, 128 k-points, spin-polarised): 2.5 min on 4 vCPUs (Intel Xeon).", "r²SCAN single point (24 atoms, 128 k-points, spin-polarised): 51 s on 16 vCPUs (Intel Xeon).", "Together these used 23 vCPU-minutes."]}}